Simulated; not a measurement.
{"formula": "IrSn", "space_group": "P6_3/mmc", "property": "optical response and colour of a metal", "method": {"name": "r²SCAN", "program": "dft", "known_error": "In our tests on 21 metals, its reflectance near 633 nm missed the measured one by 4 percentage points in the median, but by 19 to 28 in copper, TiN and AuAl₂, and in an earlier test by 38 in VN."}, "notes": ["The spectrum is that of independent particles, without local fields or spin–orbit coupling. The free electrons' damping isn't calculated, but taken as 0.1 eV. The transitions between bands are smeared by 0.1 eV, and their lifetimes, which would smooth peaks and dips, are left out.", "A reflectance is a flat surface's at normal incidence, and the colour is that of its mirror reflection in daylight. They and ε are means over polarisations. The film is free-standing and has that mean ε, and the sunlight is AM1.5G. The sphere is far smaller than the wavelength, and a value for a range is a mean over photon energy.", "The lowest plasmon is taken as the first energy at which ε₁ rises through zero with an ε₂ under 2, or under 5 if that zero is sharp. The strongest peak of energy loss can lie far higher. Over 8 eV ε₁ often grazes zero, so the plasmon can be many eV wide, and another zero could have counted. Its energy hasn't been tested against measurement."], "values": {"unscreened_plasma_energy_of_free_electrons_eV": 6.45, "least_unscreened_plasma_energy_over_polarisations_eV": 5.25, "polarisation_of_plasmon_and_onset": "across c", "lowest_plasmon_eV": 16.29, "interband_onset_eV": null, "reflectance_percent": {"450 nm": 50, "550 nm": 54, "633 nm": 59, "650 nm": 59}, "permittivity_at_633_nm": {"ε1": -8.6, "ε2": 17}, "interband_ε2": {"0.5 eV": 8.5, "0.75 eV": 13, "1 eV": 16, "1.25 eV": 18, "1.5 eV": 26, "2 eV": 16, "3 eV": 7.2, "5 eV": 12}, "plasmonic_quality_−ε1/ε2_at_633_nm": 0.51, "colour_CIELAB": {"L*": 79, "a*": 2, "b*": 4, "C*": 5}, "sunlight_absorbed_by_an_opaque_piece_percent": 39, "daylight_through_a_10_nm_film_percent": 31, "width_of_hyperbolic_range_eV": 0.0, "absorption_of_a_small_sphere_in_water_um2_per_um3": {"400 to 700 nm": 20, "700 to 1350 nm": 6.6}, "mean_interband_ε2_from_800_to_2500_nm": 17}, "structure": {"cell": {"a": 3.99, "c": 5.634}, "sites": [["Ir", "2a", 0, 0, 0], ["Sn", "2c", "1/3", "2/3", 0.25]], "relaxed_in": "r²SCAN", "starting_structure": "a calculated one from the Open Quantum Materials Database"}, "ground_state": {"method": "r²SCAN", "program": "dft", "energy_above_hull_meV_per_atom": 0, "magnetic_order": "none"}, "notes_on_the_results": {"notes": ["The free electrons' plasma energy is 6.45 eV (7.0 across c and 5.3 along c). The plasmon is given for light polarised across c, where the crystal conducts best. That polarisation's ε₁ first rises through zero at 1.33 eV, but with an ε₂ of 26 that is too damped to count as a plasmon. The lowest zero that is sharp, or has little loss, is the plasmon at 16.29 eV.", "Up to 8 eV, the mean ε₂ of the transitions between bands has local peaks of 27 at 1.6 eV and 14 at 5.4 eV. For light polarised across c, the ε₂ of the transitions between bands is already over 1 at 0.3 eV, the lowest energy that is looked at, so no onset is given. A clear window, in which it stays under 1 just above the plasmon, is looked for only where the plasmon lies under 5 eV.", "At 633 nm, by axis, ε is −13 + 21i across c and 0.15 + 8.5i along c. Depending on the polarisation, it reflects 68% across c and 39% along c, a contrast of 29 points.", "Between 0.5 and 5 eV, a small sphere of it in water absorbs with its most prominent peak at 3.46 eV, where its cross-section for each volume is 43 μm² per μm³ and ε is −1.7 + 6.0i for the polarisation that absorbs most. The sphere's plasmon needs ε₁ near −3.5 and a small ε₂.", "From 1.94 eV to 3.71 eV, ε₁ is negative for one polarisation and positive for another, and that is the widest of several such stretches. But to count as hyperbolic it has to be larger in size than ε₂ in both, and no such range is 0.05 eV wide. Within that stretch it comes nearest at 2.96 eV, where ε is −5.6 + 8.2i across c and 4.4 + 6.4i along c.", "The remaining notes are on the crystal's structure and ground state.", "The crystal's relaxation began in space group Pnma with 8 atoms in the primitive cell, and ended within 0.03 Å of the higher symmetry of space group P6_3/mmc."]}, "run_times": {"this_property": ["r²SCAN single point with independent-particle optics (4 atoms, 968 k-points, 67 bands, k·p interpolation between the k-points): 56 s on 4 vCPUs (Intel Xeon)."]}}